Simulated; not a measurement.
{"formula": "NbVMn2", "space_group": "Fm-3m", "property": "magnetic moments under pressure", "method": {"name": "r²SCAN, from cells of slightly less and more volume with the shape and atoms relaxed, at 0 K", "program": "dft", "known_error": "In our tests of r²SCAN on three strongly magnetic metals, the net moment's fall with pressure was within 12% of the measured one in two of them, but three times too small in YFe₂, and in 29 crystals whose d ln m/d ln V was 1 or more, another meta-GGA found no magnetic order in half, and typically differed by a factor of two in the rest."}, "notes": ["r²SCAN can give V, Cr or Mn moments that are too large, or that the real metal lacks, and may then make it far too soft. In one test, on ten metals in which a third or more of the atoms were of those elements and had at least 1 μB, three bulk moduli were 24 to 43% below the measured ones, and the rest within 18%.", "The remaining notes are on the crystal's structure and ground state.", "r²SCAN can give a metal moments that are too large, or that the real one lacks, and can choose the wrong order."], "values": {"log_moment_slope_with_log_volume": 2.33, "hydrostatic_bulk_modulus_GPa": 96.8}, "structure": {"cell": {"a": 6.116}, "sites": [["Nb", "4a", 0, 0, 0], ["V", "4b", 0.5, 0.5, 0.5], ["Mn", "8c", 0.25, 0.25, 0.25]], "relaxed_in": "r²SCAN", "starting_structure": "a calculated one from the Alexandria database"}, "ground_state": {"method": "r²SCAN", "program": "dft", "energy_above_hull_meV_per_atom": 79, "magnetic_order": "ferrimagnetic"}, "notes_on_the_results": {"notes": ["With 2% less and more volume (steps of 0.02 in ln V), and the shape and atoms relaxed, in the same magnetic order, the pressure changes by +1.94 and −1.94 GPa, which is a bulk modulus of 96.8 GPa.", "The integral of the spin density's size, which is 2.29 μB per atom, changes by −4.99% when squeezed and by +4.32% when stretched, so d ln m/d ln V is 2.33. The net moment changes by −0.079 and +0.071 μB per formula unit."]}, "run_times": {"this_property": ["r²SCAN relaxation in a fixed cell, 3 runs (4 atoms, 15×15×15 k-mesh, spin-polarised, 1 step): 6 to 8 s each on 16 vCPUs (Intel Xeon), summing to 21 s."]}}